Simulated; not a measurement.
{"formula": "Au2GaGe", "space_group": "R3m", "property": "orbital make-up of the electronic states", "method": {"name": "r²SCAN, with Löwdin's projections of the states", "program": "our DFT code", "known_error": "In our tests on 61 crystals, our DFT code and VASP agreed within 0.05 eV on a centre and 1 point on a share nine times in ten, but another choice of orbitals often changes a share by 10 to 60% of itself, and typically moves a centre by 0.1 eV, or by 0.3 for an early metal's d and 0.7 for a metal's p."}, "notes": ["Our DFT code projects the states on free atoms' orbitals, made orthogonal by Löwdin's method, and our own script averages over energy, so counts and shares are approximate.", "A shell's centre is the mean energy of the middle 80% of its filled states, over all its element's atoms, and its marks are the means around their 10% and 90% points. Its count includes its share of the bonds, so a formally empty shell has one too.", "Energies are from the Fermi level, and states are counted down to −12 eV, or −17 for Ga 4s, Ga 4p, Ge 4s and Ge 4p. A shell may have gaps between its marks, so its centre is a mean and needn't be a level. Weight in a distant band can pull a mark far out, and the centre too.", "Densities of states are of both spins, and are converged to about 5%, except beside narrow peaks and in dips. Those at the Fermi level are averaged over about 0.1 eV, so beside a steep edge they take in its tail.", "The rest of the states lies in shells that aren't named, such as most elements' outer s, or in no orbital, as between the atoms. Most metals' empty p shells aren't projected on, so their neighbours' counts and shares take in part of that weight.", "These states are calculated without spin–orbit coupling, which would split Au 5d."], "values": {"filled_shells": {"Au 5d": {"electrons_per_atom": 9.6, "centre_eV": -5.04, "lower_mark_eV": -6.4, "upper_mark_eV": -3.6}, "Ga 4s": {"electrons_per_atom": 1.5, "centre_eV": -6.18, "lower_mark_eV": -9.3, "upper_mark_eV": -0.9}, "Ga 4p": {"electrons_per_atom": 2.0, "centre_eV": -4.32, "lower_mark_eV": -8.3, "upper_mark_eV": -0.6}, "Ge 4s": {"electrons_per_atom": 1.7, "centre_eV": -8.21, "lower_mark_eV": -10.6, "upper_mark_eV": -1.8}, "Ge 4p": {"electrons_per_atom": 2.7, "centre_eV": -3.56, "lower_mark_eV": -6.9, "upper_mark_eV": -0.5}}, "states_at_the_fermi_level_per_eV_per_atom": 0.38, "mean_states_per_eV_per_atom_in_ranges_from_the_fermi_level": {"−1.5 to 0 eV": 0.37, "−0.3 to 0 eV": 0.38, "0 to 0.3 eV": 0.37, "0 to 1.5 eV": 0.37}, "shares_at_the_fermi_level_percent": {"Ge 4p": 35, "Ga 4p": 23, "Au 5d": 14, "Ga 4s": 9, "Ge 4s": 7, "the rest": 13}, "states_at_the_fermi_level_per_eV_per_atom_of_its_element": {"Au 5d": 0.1, "Ga 4s": 0.14, "Ga 4p": 0.35, "Ge 4s": 0.1, "Ge 4p": 0.54}}, "structure": {"cell": {"a": 3.791, "c": 18.573}, "sites": [["Au", "3a", 0, 0, 0], ["Au", "3a", 0, 0, 0.162], ["Ga", "3a", 0, 0, 0.4137], ["Ge", "3a", 0, 0, 0.583]], "relaxed_in": "r²SCAN", "starting_structure": "a calculated one from the Alexandria database"}, "ground_state": {"method": "r²SCAN", "program": "our DFT code", "energy_above_hull_meV_per_atom": 147, "magnetic_order": "none"}, "notes_on_the_results": {"notes": ["Within 1.5 eV of the Fermi level the density of states, per eV and atom and averaged over about 0.1 eV, is highest (0.43) at +1.45 eV. Within 1.5 eV of the Fermi level it is lowest (0.32) at −1.45 eV."]}, "run_times": {"this_property": ["Our DFT code, r²SCAN single point with density of states (4 atoms, 11×11×11 k-mesh, 20×20×20 k-mesh for the density of states): 53 s on 16 vCPUs (Intel Xeon)."]}}